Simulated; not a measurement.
{"material": "NiAl on AlGaAs₂(110)", "family": "semiconductors under one contact", "design": {"semiconductor": "AlGaAs2", "face": "(110)", "contact": "NiAl"}, "name": "NiAl on AlGaAs₂(110)", "semiconductor": "AlGaAs2", "semiconductor_face": "(110)", "contact": "NiAl", "contact_structure": "CsCl type", "contact_space_group": "Pm-3m", "spin": "none, so any magnetic order is left out", "terminating_element": null, "segregated_element": null, "method": "Periodic cells of alternating semiconductor and contact, each with two interfaces and its own orientation of the contact, which takes the strain. The learned potential PET-MAD chose each cell's endings and arrangement. Our DFT code then relaxed all but the semiconductor's middle in r²SCAN (PAW, 480 eV). A barrier joins r²SCAN's Fermi level to the bulk's HSE06 band edges through the electrostatic potential in that middle, with spin–orbit coupling in the valence edge. It and the interface energy are means of the cell's two interfaces. The interface energy is against the bulk semiconductor and the strained contact, whose strain energy is the learned potential's, at the chemical potentials given, which are in the middle of any range that is left free, and against the pure element for any added atoms. That with no reservoir has each cell at the potentials that favour it least, of those that the two crystals allow with the difference between the two mixed elements held as given. A relaxation has settled once its forces are under 0.12 eV/Å and the next step promises under 0.03 eV, or once they are under 0.35 eV/Å and two steps have gained under 0.03 eV.", "check_against_measurements": {"summary": "The calculated electron barriers were compared with 84 published values, for cleanly laid metals and a few silicides on 16 semiconductors, and their difference between two semiconductors under one contact was 0.42 eV off (root mean square), or 0.38 eV without two partly finished cases. Diamond, SiC, GaN and ZnO were then set aside, as their barriers had been 0.6 to 1.2 eV off in separate checks of changing the contact, and on the other eleven it was 0.30 eV off, against 0.58 eV for predicting none, with barriers that were 0.16 eV too low on average, and nearly 0.4 eV on ZnS, ZnTe and CdTe. The difference between two contacts on one III–V crystal was worse than predicting none, and so was that between two nitrides or other such compounds on Si or Ge. On Ge, counting a later comparison, six of the seven contacts that were calculated under 0.35 eV measure 0.49 to 0.60. The ordered alloys, InAs, GaSb, AlSb, AlP, BP, BAs, BeTe, CdSe, the polar faces of CdS, compound contacts on any of these but Si and Ge, hole barriers, interface energies and the effect of changing the face are unchecked.", "properties": {"electron barrier": {"bar": "missed, with an error in a change of 0.42 eV, against a bar of 0.40 and 1.50 for predicting no change, once two partly finished cases are counted", "least_change_taken_as_resolved": "0.45 eV"}}, "failed": {"a barrier's change between two contacts on one III–V crystal": "an error in a change of 0.22 eV, against a bar of 0.40 and 0.17 for predicting no change", "a barrier's change between two nitrides or other such compounds on Si or Ge": "an error in a change of 0.36 eV, against a bar of 0.40 and 0.26 for predicting no change"}}, "notes": ["arsenic's chemical potential is against its layers as r²SCAN relaxed them, which lie much further apart than in grey arsenic", "every interface is clean and at 0 K; the search lets the outer 3 to 4 Å of each crystal mix, which for a reactive metal can take up most or all of the contact, as that may be only 11 Å thick", "the search is short and can miss the lowest arrangement, and the barriers have no image lowering or band bending", "the k-mesh is shifted to leave out the zone's centre, so states at a band's very edge aren't sampled; a negative barrier means that the Fermi level lies in the band, and its size is rough", "VASP supplied the band edges' small steps from the k-mesh to the true extrema, and the spin–orbit shift", "the two mixed elements' chemical potentials differ as the energies of formation of AlAs and GaAs do, or as nearly as the contact allows", "AlGaAs₂ is an ordered crystal, which stands for the alloy with equal parts", "a parent compound's calculated gap is 0.2 to 0.4 eV too narrow, so this crystal's is probably narrower than the real alloy's"], "electron_barrier_eV": 0.7, "hole_barrier_eV": 1.04, "hse06_band_gap_eV": 1.74, "interface_energy_J_per_m2": 1.35, "interface_energy_with_no_reservoir_J_per_m2": 1.54, "values_are": "means over the cells", "cells_without_a_result": 0, "barrier_standard_error_eV": 0.08, "barrier_standard_error_is": "from the 0.14 eV by which such a contact's cells usually scatter", "chemical_potentials_against_the_elements_eV": {"Al": -0.79, "Ga": -0.45, "As": -0.45, "Ni": -0.56}, "cells": [{"contact_face": "(110)", "contact_strains_percent": [-0.9, -1.0], "area_angstrom2": 45.5, "formula": "Al40As26Ga12Ni30", "electron_barrier_eV": 0.72, "hole_barrier_eV": 1.02, "interface_energy_J_per_m2": 1.28, "k_mesh": [4, 4, 1], "largest_force_eV_per_angstrom": 0.025, "relaxation_settled": true, "thickest_mixed_layer_angstrom": 0.1, "contact_atoms": 58, "contact_atoms_over_3.6_angstrom_from_the_semiconductors": 40, "structure_from_the_learned_potential": {"lattice_angstrom": [[4.015, 5.667, 0.0], [-4.015, 5.667, 0.0], [0.629, -2.83, 40.093]], "species": ["Al", "Al", "Al", "Al", "Ni", "Ni", "Ni", "Ni", "Ni", "Ni", "Ni", "Al", "Al", "Ni", "Al", "Al", "As", "Ni", "As", "Al", "As", "As", "Ga", "Ga", "Al", "Al", "As", "As", "Ga", "As", "Ga", "As", "Al", "Al", "As", "As", "Ga", "As", "Ga", "As", "Al", "Al", "As", "As", "Ga", "As", "Ga", "As", "Al", "Al", "As", "As", "Ga", "As", "Ga", "As", "As", "As", "Al", "Al", "Ga", "Ga", "As", "As", "Al", "As", "Ni", "As", "Al", "Al", "Ni", "Al", "Al", "Ni", "Ni", "Ni", "Ni", "Ni", "Ni", "Ni", "Al", "Al", "Al", "Al", "Ni", "Al", "Ni", "Al", "Ni", "Al", "Ni", "Al", "Ni", "Al", "Ni", "Al", "Ni", "Al", "Ni", "Al", "Ni", "Al", "Ni", "Al", "Ni", "Al", "Ni", "Al"], "cartesian_positions_angstrom": [[-0.312, 4.396, -16.021], [-0.316, 7.248, -16.0], [-0.312, 1.564, -15.996], [-0.314, 10.074, -15.959], [1.699, 5.806, -15.983], [1.692, 3.0, -15.965], [1.689, 8.689, -15.936], [-2.326, 5.795, -15.904], [-0.305, 5.803, -14.066], [-0.306, 2.927, -14.017], [-0.305, 8.617, -13.953], [1.644, 7.231, -13.978], [1.712, 4.46, -13.922], [3.682, 5.907, -13.878], [-2.263, 7.208, -13.911], [-2.322, 4.386, -13.791], [-0.212, 4.501, -12.115], [1.668, 2.985, -12.027], [-0.323, 10.014, -12.036], [-0.391, 1.732, -11.963], [-2.095, 7.197, -10.175], [2.064, 7.111, -10.074], [-0.05, 5.802, -10.037], [0.019, 11.257, -9.826], [-2.062, 8.473, -8.059], [2.078, 8.488, -8.038], [0.005, 4.304, -8.069], [0.01, 9.789, -7.949], [4.015, 5.667, -6.022], [-2.007, 7.089, -6.022], [0.0, 5.667, -6.022], [2.007, 7.089, -6.022], [2.007, 2.833, -4.015], [2.007, 8.5, -4.015], [0.0, 9.911, -4.015], [0.0, 4.245, -4.015], [4.015, 5.667, -2.007], [-2.007, 7.089, -2.007], [0.0, 5.667, -2.007], [2.007, 7.089, -2.007], [-2.007, 8.5, 0.0], [2.007, 8.5, 0.0], [0.0, 9.911, 0.0], [0.0, 4.245, 0.0], [4.015, 5.667, 2.007], [-2.007, 7.089, 2.007], [0.0, 5.667, 2.007], [2.007, 7.089, 2.007], [-2.007, 8.5, 4.015], [2.007, 8.5, 4.015], [0.0, 9.911, 4.015], [0.0, 4.245, 4.015], [4.015, 5.667, 6.022], [-2.007, 7.089, 6.022], [0.0, 5.667, 6.022], [2.007, 7.089, 6.022], [-0.014, 9.79, 7.951], [-0.007, 4.303, 8.067], [-2.081, 8.488, 8.036], [2.06, 8.473, 8.057], [-0.021, 11.258, 9.826], [0.048, 5.803, 10.032], [-2.062, 7.11, 10.076], [2.095, 7.197, 10.174], [0.389, 1.722, 11.961], [0.327, 10.011, 12.034], [-1.664, 2.991, 12.024], [0.218, 4.508, 12.116], [2.329, 4.391, 13.795], [2.27, 7.213, 13.914], [-3.674, 5.907, 13.878], [-1.704, 4.465, 13.925], [-1.638, 7.237, 13.976], [0.314, 8.622, 13.957], [0.311, 2.931, 14.006], [0.312, 5.814, 14.067], [2.332, 5.799, 15.909], [-1.685, 8.694, 15.936], [-1.686, 3.004, 15.968], [-1.693, 5.811, 15.982], [0.319, 10.077, 15.963], [0.318, 1.569, 15.994], [0.322, 7.254, 16.004], [0.317, 4.402, 16.019], [0.323, 8.659, 18.02], [2.326, 7.235, 17.998], [-3.693, 5.822, 18.0], [-1.691, 4.405, 18.022], [0.316, 2.989, 18.024], [-1.689, 7.25, 18.0], [0.314, 5.831, 18.037], [2.327, 4.413, 18.001], [-1.692, 8.661, 20.036], [0.317, 7.245, 20.053], [2.325, 5.825, 20.046], [0.317, 10.072, 20.047], [-1.689, 2.988, 20.058], [0.317, 1.571, 20.04], [-1.69, 5.824, 20.05], [0.317, 4.411, 20.05], [0.32, 2.996, 22.06], [-1.69, 7.24, 22.073], [0.311, 5.826, 22.083], [2.324, 4.417, 22.092], [0.314, 8.655, 22.093], [2.322, 7.243, 22.094], [-3.694, 5.822, 22.062], [-1.691, 4.4, 22.101]]}, "structure_relaxed_in_r2scan": {"lattice_angstrom": [[4.015, 5.667, 0.0], [-4.015, 5.667, 0.0], [0.609, -2.832, 40.128]], "species": ["Al", "Al", "Al", "Al", "Ni", "Ni", "Ni", "Ni", "Ni", "Ni", "Ni", "Al", "Al", "Ni", "Al", "Al", "As", "Ni", "As", "Al", "As", "As", "Ga", "Ga", "Al", "Al", "As", "As", "Ga", "As", "Ga", "As", "Al", "Al", "As", "As", "Ga", "As", "Ga", "As", "Al", "Al", "As", "As", "Ga", "As", "Ga", "As", "Al", "Al", "As", "As", "Ga", "As", "Ga", "As", "As", "As", "Al", "Al", "Ga", "Ga", "As", "As", "Al", "As", "Ni", "As", "Al", "Al", "Ni", "Al", "Al", "Ni", "Ni", "Ni", "Ni", "Ni", "Ni", "Ni", "Al", "Al", "Al", "Al", "Ni", "Al", "Ni", "Al", "Ni", "Al", "Ni", "Al", "Ni", "Al", "Ni", "Al", "Ni", "Al", "Ni", "Al", "Ni", "Al", "Ni", "Al", "Ni", "Al", "Ni", "Al"], "cartesian_positions_angstrom": [[-0.308, 4.4, -16.031], [-0.311, 7.251, -16.0], [-0.308, 1.567, -15.998], [-0.305, 10.08, -15.969], [1.7, 5.812, -15.979], [1.704, 3.006, -15.97], [1.695, 8.693, -15.928], [-2.319, 5.801, -15.907], [-0.317, 5.784, -14.06], [-0.297, 2.942, -14.017], [-0.307, 8.642, -13.961], [1.638, 7.235, -13.985], [1.707, 4.46, -13.917], [3.678, 5.902, -13.882], [-2.264, 7.219, -13.924], [-2.326, 4.393, -13.802], [-0.233, 4.484, -12.098], [1.659, 2.989, -12.006], [-0.329, 10.026, -12.032], [-0.407, 1.754, -11.967], [-2.103, 7.188, -10.158], [2.075, 7.104, -10.057], [-0.044, 5.815, -10.042], [0.03, 11.259, -9.815], [-2.068, 8.478, -8.064], [2.08, 8.491, -8.041], [0.005, 4.315, -8.061], [0.009, 9.788, -7.936], [4.015, 5.667, -6.022], [-2.007, 7.089, -6.022], [0.0, 5.667, -6.022], [2.007, 7.089, -6.022], [2.007, 2.833, -4.015], [2.007, 8.5, -4.015], [0.0, 9.911, -4.015], [0.0, 4.245, -4.015], [4.015, 5.667, -2.007], [-2.007, 7.089, -2.007], [0.0, 5.667, -2.007], [2.007, 7.089, -2.007], [-2.007, 8.5, 0.0], [2.007, 8.5, 0.0], [0.0, 9.911, 0.0], [0.0, 4.245, 0.0], [4.015, 5.667, 2.007], [-2.007, 7.089, 2.007], [0.0, 5.667, 2.007], [2.007, 7.089, 2.007], [-2.007, 8.5, 4.015], [2.007, 8.5, 4.015], [0.0, 9.911, 4.015], [0.0, 4.245, 4.015], [4.015, 5.667, 6.022], [-2.007, 7.089, 6.022], [0.0, 5.667, 6.022], [2.007, 7.089, 6.022], [-0.007, 9.788, 7.934], [-0.004, 4.315, 8.06], [-2.078, 8.492, 8.039], [2.069, 8.478, 8.063], [-0.026, 11.257, 9.813], [0.048, 5.817, 10.038], [-2.071, 7.104, 10.053], [2.106, 7.188, 10.155], [0.41, 1.747, 11.963], [0.337, 10.029, 12.03], [-1.648, 2.991, 11.998], [0.24, 4.486, 12.095], [2.34, 4.397, 13.796], [2.275, 7.222, 13.92], [-3.666, 5.907, 13.878], [-1.698, 4.461, 13.913], [-1.626, 7.235, 13.976], [0.32, 8.64, 13.959], [0.312, 2.948, 14.008], [0.325, 5.785, 14.054], [2.336, 5.799, 15.893], [-1.686, 8.692, 15.919], [-1.687, 3.01, 15.965], [-1.689, 5.817, 15.978], [0.319, 10.077, 15.966], [0.316, 1.57, 15.99], [0.33, 7.254, 15.994], [0.322, 4.405, 16.023], [0.329, 8.656, 18.036], [2.327, 7.233, 17.997], [-3.692, 5.82, 18.011], [-1.692, 4.406, 18.025], [0.317, 2.997, 18.039], [-1.69, 7.252, 18.002], [0.309, 5.829, 18.049], [2.331, 4.416, 18.003], [-1.695, 8.664, 20.039], [0.317, 7.249, 20.067], [2.317, 5.827, 20.061], [0.313, 10.074, 20.059], [-1.687, 2.992, 20.067], [0.315, 1.568, 20.047], [-1.688, 5.828, 20.072], [0.316, 4.41, 20.066], [0.314, 2.991, 22.072], [-1.697, 7.248, 22.097], [0.298, 5.831, 22.091], [2.317, 4.418, 22.116], [0.312, 8.657, 22.109], [2.316, 7.24, 22.115], [-3.699, 5.822, 22.075], [-1.698, 4.4, 22.127]]}}, {"contact_face": "(110)", "contact_strains_percent": [-0.9, -1.0], "area_angstrom2": 68.3, "formula": "Al63As42Ga21Ni41", "electron_barrier_eV": 0.72, "hole_barrier_eV": 1.02, "interface_energy_J_per_m2": 1.4, "k_mesh": [4, 4, 1], "largest_force_eV_per_angstrom": 0.044, "relaxation_settled": true, "thickest_mixed_layer_angstrom": 0.0, "contact_atoms": 83, "contact_atoms_over_3.6_angstrom_from_the_semiconductors": 60, "structure_from_the_learned_potential": {"lattice_angstrom": [[4.015, 5.667, 0.0], [-8.029, 5.667, 0.0], [3.276, -0.911, 42.615]], "species": ["Al", "Al", "Al", "Al", "Al", "Al", "Ni", "Ni", "Ni", "Ni", "Ni", "Ni", "Ni", "Ni", "Ni", "Ni", "Al", "Ni", "Al", "Al", "Al", "Al", "Al", "As", "Ga", "Ga", "As", "As", "Ga", "Al", "As", "Al", "Al", "As", "As", "As", "As", "As", "Ga", "Ga", "Ga", "Al", "Al", "Al", "As", "As", "As", "Ga", "As", "Ga", "As", "Ga", "As", "Al", "Al", "Al", "As", "As", "As", "Ga", "As", "Ga", "As", "Ga", "As", "Al", "Al", "Al", "As", "As", "As", "Ga", "As", "Ga", "As", "Ga", "As", "Al", "Al", "Al", "As", "As", "As", "Ga", "As", "Ga", "As", "Ga", "As", "As", "As", "As", "Al", "Al", "Al", "Ga", "Ga", "Ga", "As", "As", "As", "As", "As", "Al", "Al", "Al", "As", "Al", "Al", "Ni", "Ni", "Ni", "Al", "Al", "Ni", "Al", "Ni", "Al", "Ni", "Ni", "Ni", "Ni", "Ni", "Ni", "Ni", "Al", "Al", "Al", "Al", "Al", "Al", "Ni", "Al", "Ni", "Al", "Ni", "Al", "Ni", "Al", "Ni", "Al", "Ni", "Al", "Ni", "Al", "Ni", "Al", "Ni", "Al", "Ni", "Al", "Ni", "Al", "Ni", "Al", "Ni", "Al", "Ni", "Al", "Ni", "Al", "Ni", "Al", "Ni", "Al", "Ni", "Al"], "cartesian_positions_angstrom": [[-2.882, 4.862, -18.28], [1.055, 1.972, -18.247], [-0.221, 5.78, -18.235], [2.403, 6.714, -18.222], [-1.609, 9.556, -18.212], [-4.249, 8.6, -18.195], [-3.631, 10.966, -18.255], [-0.924, 3.397, -18.257], [-2.211, 7.203, -18.21], [-4.945, 6.245, -18.223], [1.777, 4.327, -18.176], [0.428, 8.18, -18.159], [-4.153, 4.461, -16.324], [-0.288, 1.479, -16.245], [-5.736, 8.053, -16.241], [-1.549, 5.376, -16.258], [-3.594, 6.874, -16.242], [1.065, 6.226, -16.208], [-6.276, 5.609, -16.238], [0.389, 3.864, -16.201], [-4.863, 10.315, -16.183], [-0.943, 7.863, -16.143], [-2.241, 3.031, -16.106], [2.117, 7.06, -14.146], [-0.118, 5.605, -14.161], [-4.13, 5.272, -14.126], [-5.868, 7.175, -14.058], [-2.126, 7.087, -14.019], [-3.831, 11.305, -13.999], [-1.992, 2.812, -12.088], [-0.004, 4.255, -12.116], [-6.003, 8.557, -12.038], [-2.033, 8.484, -11.985], [-4.013, 4.166, -11.99], [-3.986, 9.936, -11.998], [2.018, 7.081, -10.07], [-6.01, 7.105, -10.056], [-2.008, 7.053, -10.02], [0.007, 5.654, -10.058], [-4.018, 5.661, -10.016], [-3.998, 11.351, -9.997], [-2.006, 2.826, -8.039], [-6.017, 8.501, -8.024], [-2.008, 8.49, -8.02], [0.003, 4.238, -8.048], [-4.018, 4.23, -8.029], [-4.008, 9.907, -8.022], [-4.015, 5.667, -6.022], [-2.007, 7.089, -6.022], [4.015, 5.667, -6.022], [-6.022, 7.089, -6.022], [0.0, 5.667, -6.022], [-2.007, 1.422, -6.022], [-2.007, 8.5, -4.015], [2.007, 2.833, -4.015], [-2.007, 2.833, -4.015], [-4.015, 4.245, -4.015], [-4.015, 9.911, -4.015], [0.0, 4.245, -4.015], [-4.015, 5.667, -2.007], [-2.007, 7.089, -2.007], [4.015, 5.667, -2.007], [-6.022, 7.089, -2.007], [0.0, 5.667, -2.007], [-2.007, 1.422, -2.007], [-2.007, 8.5, 0.0], [-6.022, 8.5, 0.0], [-2.007, 2.833, 0.0], [-4.015, 4.245, 0.0], [-4.015, 9.911, 0.0], [0.0, 4.245, 0.0], [-4.015, 5.667, 2.007], [-2.007, 7.089, 2.007], [4.015, 5.667, 2.007], [-6.022, 7.089, 2.007], [0.0, 5.667, 2.007], [-2.007, 1.422, 2.007], [-2.007, 8.5, 4.015], [-6.022, 8.5, 4.015], [-2.007, 2.833, 4.015], [-4.015, 4.245, 4.015], [-4.015, 9.911, 4.015], [0.0, 4.245, 4.015], [-4.015, 5.667, 6.022], [-2.007, 7.089, 6.022], [4.015, 5.667, 6.022], [-6.022, 7.089, 6.022], [0.0, 5.667, 6.022], [-2.007, 1.422, 6.022], [-4.015, 4.2, 7.998], [-4.019, 9.929, 8.057], [-0.008, 4.24, 8.059], [-6.026, 8.536, 7.978], [-2.018, 8.492, 8.028], [-2.008, 2.804, 8.055], [-4.059, 5.692, 9.911], [-4.033, 11.394, 10.039], [0.026, 5.625, 10.095], [-6.029, 7.104, 9.944], [-1.994, 7.006, 10.011], [1.974, 7.132, 10.154], [-4.239, 4.412, 12.01], [-3.886, 9.961, 12.028], [-5.758, 8.317, 12.019], [-2.046, 8.184, 12.114], [-2.208, 2.885, 12.189], [0.145, 4.104, 12.154], [-0.301, 5.848, 14.103], [-2.949, 4.95, 14.204], [0.391, 8.173, 14.238], [-4.974, 6.312, 13.822], [-3.736, 10.951, 14.203], [2.33, 6.71, 14.228], [-1.649, 9.656, 14.315], [-1.026, 3.4, 14.228], [1.029, 1.926, 14.258], [1.653, 4.338, 14.229], [-4.292, 8.568, 14.286], [-2.221, 7.282, 14.302], [-1.628, 5.352, 16.207], [-4.288, 4.387, 16.256], [-0.309, 1.523, 16.224], [1.013, 6.246, 16.274], [-2.994, 9.099, 16.28], [-5.692, 8.179, 16.306], [-6.315, 5.803, 16.195], [-2.312, 2.96, 16.259], [3.016, 4.84, 16.239], [-3.68, 6.739, 16.208], [0.342, 3.906, 16.247], [-0.949, 7.703, 16.293], [1.685, 4.388, 18.291], [2.368, 6.742, 18.28], [-2.325, 7.228, 18.297], [-1.642, 9.584, 18.288], [-0.986, 3.445, 18.294], [-0.319, 5.805, 18.292], [-3.652, 10.989, 18.264], [1.015, 2.018, 18.291], [-4.994, 6.273, 18.239], [-4.333, 8.634, 18.299], [0.372, 8.168, 18.306], [-2.977, 4.869, 18.28], [-5.669, 8.168, 20.332], [3.038, 4.862, 20.31], [-1.656, 5.338, 20.32], [-0.979, 7.694, 20.331], [-0.312, 1.558, 20.319], [0.355, 3.921, 20.323], [-2.988, 9.105, 20.321], [-6.336, 5.804, 20.301], [-4.332, 4.39, 20.314], [-3.666, 6.748, 20.316], [1.032, 6.279, 20.315], [-2.323, 2.974, 20.331], [-5.016, 6.267, 22.344], [-4.322, 8.635, 22.362], [-0.989, 3.458, 22.344], [-0.309, 5.812, 22.356], [-3.66, 11.004, 22.336], [1.014, 2.033, 22.356], [-2.317, 7.21, 22.362], [-1.666, 9.572, 22.35], [0.357, 8.162, 22.388], [-2.999, 4.86, 22.347], [1.713, 4.409, 22.347], [2.377, 6.765, 22.361]]}, "structure_relaxed_in_r2scan": {"lattice_angstrom": [[4.015, 5.667, 0.0], [-8.029, 5.667, 0.0], [3.277, -0.917, 42.63]], "species": ["Al", "Al", "Al", "Al", "Al", "Al", "Ni", "Ni", "Ni", "Ni", "Ni", "Ni", "Ni", "Ni", "Ni", "Ni", "Al", "Ni", "Al", "Al", "Al", "Al", "Al", "As", "Ga", "Ga", "As", "As", "Ga", "Al", "As", "Al", "Al", "As", "As", "As", "As", "As", "Ga", "Ga", "Ga", "Al", "Al", "Al", "As", "As", "As", "Ga", "As", "Ga", "As", "Ga", "As", "Al", "Al", "Al", "As", "As", "As", "Ga", "As", "Ga", "As", "Ga", "As", "Al", "Al", "Al", "As", "As", "As", "Ga", "As", "Ga", "As", "Ga", "As", "Al", "Al", "Al", "As", "As", "As", "Ga", "As", "Ga", "As", "Ga", "As", "As", "As", "As", "Al", "Al", "Al", "Ga", "Ga", "Ga", "As", "As", "As", "As", "As", "Al", "Al", "Al", "As", "Al", "Al", "Ni", "Ni", "Ni", "Al", "Al", "Ni", "Al", "Ni", "Al", "Ni", "Ni", "Ni", "Ni", "Ni", "Ni", "Ni", "Al", "Al", "Al", "Al", "Al", "Al", "Ni", "Al", "Ni", "Al", "Ni", "Al", "Ni", "Al", "Ni", "Al", "Ni", "Al", "Ni", "Al", "Ni", "Al", "Ni", "Al", "Ni", "Al", "Ni", "Al", "Ni", "Al", "Ni", "Al", "Ni", "Al", "Ni", "Al", "Ni", "Al", "Ni", "Al", "Ni", "Al"], "cartesian_positions_angstrom": [[-2.884, 4.85, -18.272], [1.069, 1.974, -18.247], [-0.215, 5.772, -18.234], [2.396, 6.71, -18.225], [-1.616, 9.546, -18.204], [-4.245, 8.597, -18.198], [-3.631, 10.979, -18.262], [-0.916, 3.384, -18.233], [-2.211, 7.182, -18.22], [-4.94, 6.235, -18.228], [1.776, 4.326, -18.165], [0.424, 8.177, -18.158], [-4.156, 4.457, -16.309], [-0.289, 1.467, -16.256], [-5.734, 8.037, -16.218], [-1.557, 5.359, -16.27], [-3.592, 6.865, -16.255], [1.068, 6.231, -16.191], [-6.271, 5.61, -16.235], [0.396, 3.858, -16.185], [-4.87, 10.319, -16.192], [-0.946, 7.833, -16.157], [-2.249, 3.017, -16.11], [2.102, 7.07, -14.127], [-0.138, 5.621, -14.167], [-4.112, 5.297, -14.114], [-5.859, 7.144, -14.022], [-2.133, 7.12, -14.008], [-3.858, 11.32, -13.995], [-1.989, 2.818, -12.089], [-0.007, 4.27, -12.105], [-6.011, 8.561, -12.041], [-2.034, 8.502, -11.986], [-4.007, 4.172, -11.974], [-3.997, 9.942, -11.975], [2.017, 7.09, -10.061], [-6.015, 7.112, -10.049], [-2.008, 7.066, -10.015], [0.006, 5.664, -10.065], [-4.02, 5.671, -10.026], [-4.002, 11.36, -9.999], [-2.008, 2.834, -8.043], [-6.017, 8.505, -8.03], [-2.007, 8.498, -8.024], [0.004, 4.251, -8.044], [-4.018, 4.247, -8.025], [-4.008, 9.918, -8.015], [-4.015, 5.667, -6.022], [-2.007, 7.089, -6.022], [4.015, 5.667, -6.022], [-6.022, 7.089, -6.022], [0.0, 5.667, -6.022], [-2.007, 1.422, -6.022], [-2.007, 8.5, -4.015], [2.007, 2.833, -4.015], [-2.007, 2.833, -4.015], [-4.015, 4.245, -4.015], [-4.015, 9.911, -4.015], [0.0, 4.245, -4.015], [-4.015, 5.667, -2.007], [-2.007, 7.089, -2.007], [4.015, 5.667, -2.007], [-6.022, 7.089, -2.007], [0.0, 5.667, -2.007], [-2.007, 1.422, -2.007], [-2.007, 8.5, 0.0], [-6.022, 8.5, 0.0], [-2.007, 2.833, 0.0], [-4.015, 4.245, 0.0], [-4.015, 9.911, 0.0], [0.0, 4.245, 0.0], [-4.015, 5.667, 2.007], [-2.007, 7.089, 2.007], [4.015, 5.667, 2.007], [-6.022, 7.089, 2.007], [0.0, 5.667, 2.007], [-2.007, 1.422, 2.007], [-2.007, 8.5, 4.015], [-6.022, 8.5, 4.015], [-2.007, 2.833, 4.015], [-4.015, 4.245, 4.015], [-4.015, 9.911, 4.015], [0.0, 4.245, 4.015], [-4.015, 5.667, 6.022], [-2.007, 7.089, 6.022], [4.015, 5.667, 6.022], [-6.022, 7.089, 6.022], [0.0, 5.667, 6.022], [-2.007, 1.422, 6.022], [-4.015, 4.212, 7.987], [-4.018, 9.942, 8.044], [-0.007, 4.255, 8.049], [-6.026, 8.546, 7.985], [-2.019, 8.498, 8.038], [-2.006, 2.814, 8.065], [-4.06, 5.703, 9.909], [-4.039, 11.404, 10.042], [0.029, 5.637, 10.101], [-6.033, 7.113, 9.93], [-1.995, 7.012, 9.998], [1.973, 7.15, 10.151], [-4.243, 4.429, 11.979], [-3.874, 9.927, 11.985], [-5.772, 8.328, 12.014], [-2.018, 8.224, 12.098], [-2.228, 2.91, 12.198], [0.144, 4.108, 12.142], [-0.311, 5.844, 14.102], [-2.969, 4.932, 14.206], [0.389, 8.162, 14.279], [-4.961, 6.298, 13.811], [-3.729, 10.942, 14.169], [2.342, 6.707, 14.213], [-1.638, 9.649, 14.326], [-1.016, 3.406, 14.221], [1.045, 1.922, 14.267], [1.646, 4.325, 14.23], [-4.307, 8.563, 14.292], [-2.233, 7.28, 14.279], [-1.642, 5.362, 16.203], [-4.281, 4.362, 16.262], [-0.302, 1.514, 16.216], [1.018, 6.243, 16.245], [-2.998, 9.097, 16.277], [-5.702, 8.194, 16.328], [-6.305, 5.8, 16.18], [-2.3, 2.956, 16.262], [3.024, 4.842, 16.224], [-3.697, 6.733, 16.185], [0.333, 3.905, 16.245], [-0.958, 7.697, 16.283], [1.681, 4.401, 18.27], [2.371, 6.744, 18.27], [-2.332, 7.218, 18.282], [-1.642, 9.581, 18.283], [-0.987, 3.442, 18.311], [-0.322, 5.795, 18.28], [-3.644, 10.986, 18.256], [1.013, 2.02, 18.299], [-4.994, 6.27, 18.244], [-4.335, 8.636, 18.301], [0.364, 8.155, 18.312], [-2.981, 4.859, 18.274], [-5.666, 8.161, 20.356], [3.038, 4.857, 20.315], [-1.658, 5.33, 20.324], [-0.983, 7.686, 20.331], [-0.313, 1.552, 20.327], [0.356, 3.914, 20.329], [-2.99, 9.103, 20.313], [-6.339, 5.802, 20.309], [-4.33, 4.388, 20.329], [-3.666, 6.745, 20.324], [1.026, 6.267, 20.289], [-2.319, 2.965, 20.337], [-5.008, 6.252, 22.372], [-4.32, 8.63, 22.38], [-0.991, 3.444, 22.372], [-0.305, 5.805, 22.364], [-3.666, 11.003, 22.344], [1.019, 2.019, 22.371], [-2.309, 7.203, 22.364], [-1.673, 9.566, 22.363], [0.355, 8.161, 22.388], [-2.992, 4.854, 22.359], [1.708, 4.394, 22.364], [2.372, 6.751, 22.368]]}}, {"contact_face": "(100)", "contact_strains_percent": [5.2, -1.0], "area_angstrom2": 68.3, "formula": "Al55As39Ga20Ni40", "electron_barrier_eV": 0.67, "hole_barrier_eV": 1.07, "interface_energy_J_per_m2": 1.35, "k_mesh": [6, 2, 1], "largest_force_eV_per_angstrom": 0.036, "relaxation_settled": true, "thickest_mixed_layer_angstrom": 0.0, "contact_atoms": 72, "contact_atoms_over_3.6_angstrom_from_the_semiconductors": 40, "structure_from_the_learned_potential": {"lattice_angstrom": [[0.0, 5.667, 0.0], [-12.044, 0.0, 0.0], [6.038, -0.0, 38.67]], "species": ["Ni", "Ni", "Ni", "Ni", "Ni", "Ni", "Ni", "Ni", "Al", "Al", "Al", "Al", "Al", "Al", "Al", "Al", "Ni", "Ni", "Ni", "Ni", "Ni", "Ni", "Ni", "Ni", "Al", "As", "Al", "Al", "Al", "As", "As", "Ga", "As", "As", "As", "Ga", "Ga", "Ga", "Al", "Al", "Al", "As", "As", "As", "Ga", "As", "Ga", "As", "Ga", "As", "Al", "Al", "Al", "As", "As", "As", "Ga", "As", "Ga", "As", "Ga", "As", "Al", "Al", "Al", "As", "As", "As", "Ga", "As", "Ga", "As", "Ga", "As", "Al", "Al", "Al", "As", "As", "As", "Ga", "As", "Ga", "As", "Ga", "As", "As", "As", "As", "Al", "Al", "Al", "Ga", "Ga", "As", "Ga", "As", "As", "Ga", "As", "As", "Al", "Al", "Al", "Al", "As", "Ni", "Ni", "Ni", "Ni", "Ni", "Ni", "Ni", "Ni", "Al", "Al", "Al", "Al", "Al", "Al", "Al", "Al", "Ni", "Ni", "Ni", "Ni", "Ni", "Ni", "Ni", "Ni", "Al", "Al", "Al", "Al", "Al", "Al", "Al", "Al", "Ni", "Ni", "Ni", "Ni", "Ni", "Ni", "Ni", "Ni", "Al", "Al", "Al", "Al", "Al", "Al", "Al", "Al"], "cartesian_positions_angstrom": [[-6.075, 0.412, -16.558], [-6.084, 3.254, -16.56], [-9.108, 0.412, -16.565], [-9.102, 3.248, -16.56], [-3.057, 3.255, -16.522], [-3.061, 0.415, -16.521], [-0.075, 0.408, -16.515], [-0.076, 3.256, -16.514], [-4.574, 4.662, -15.196], [-7.584, 1.812, -15.189], [-7.606, 4.679, -15.177], [-4.579, 1.842, -15.164], [-10.594, 1.839, -15.158], [-10.588, 4.654, -15.161], [-1.584, 1.829, -15.116], [-1.572, 4.673, -15.122], [-6.145, 3.256, -13.804], [-6.054, 0.398, -13.775], [-9.111, 0.433, -13.757], [-9.011, 3.207, -13.749], [-12.051, 0.443, -13.694], [-0.064, 3.224, -13.676], [-3.158, 0.419, -13.673], [-3.122, 3.251, -13.664], [-7.52, 1.791, -12.405], [-10.567, 4.635, -12.373], [-4.694, 1.891, -12.379], [-1.601, 1.853, -12.349], [-10.522, 1.888, -12.351], [-1.48, 4.666, -12.345], [-4.645, 4.662, -12.34], [-7.61, 4.613, -12.297], [-6.021, 1.607, -10.139], [-1.991, 1.36, -9.983], [-10.023, 1.389, -9.995], [-7.993, 5.577, -10.077], [-4.088, 5.658, -10.005], [-12.014, 5.566, -10.009], [-2.009, 2.823, -8.025], [-10.016, 2.829, -8.021], [-6.031, 2.86, -8.014], [-4.024, 4.229, -8.034], [-8.018, 4.257, -8.025], [-12.037, 4.18, -8.019], [-8.029, 0.0, -6.022], [-10.037, 1.422, -6.022], [-4.015, 0.0, -6.022], [-6.022, 1.422, -6.022], [0.0, 0.0, -6.022], [-2.007, 1.422, -6.022], [-10.037, 2.833, -4.015], [-6.022, 2.833, -4.015], [-2.007, 2.833, -4.015], [-8.029, 4.245, -4.015], [-4.015, 4.245, -4.015], [0.0, 4.245, -4.015], [-8.029, 0.0, -2.007], [-10.037, 1.422, -2.007], [-4.015, 0.0, -2.007], [-6.022, 1.422, -2.007], [0.0, 0.0, -2.007], [-2.007, 1.422, -2.007], [-10.037, 2.833, 0.0], [-6.022, 2.833, 0.0], [-2.007, 2.833, 0.0], [-8.029, 4.245, 0.0], [-4.015, 4.245, 0.0], [0.0, 4.245, 0.0], [-8.029, 0.0, 2.007], [-10.037, 1.422, 2.007], [-4.015, 0.0, 2.007], [-6.022, 1.422, 2.007], [0.0, 0.0, 2.007], [-2.007, 1.422, 2.007], [-10.037, 2.833, 4.015], [-6.022, 2.833, 4.015], [-2.007, 2.833, 4.015], [-8.029, 4.245, 4.015], [-4.015, 4.245, 4.015], [0.0, 4.245, 4.015], [-8.029, 0.0, 6.022], [-10.037, 1.422, 6.022], [-4.015, 0.0, 6.022], [-6.022, 1.422, 6.022], [0.0, 0.0, 6.022], [-2.007, 1.422, 6.022], [-0.013, 4.178, 8.015], [-8.025, 4.235, 8.031], [-4.031, 4.253, 8.03], [-10.038, 2.834, 8.011], [-6.02, 2.86, 8.015], [-2.034, 2.819, 8.03], [-12.03, 5.574, 9.993], [-7.97, 5.661, 10.0], [-10.04, 1.392, 9.98], [-4.06, 5.572, 10.084], [-2.014, 1.356, 9.995], [-6.044, 1.61, 10.144], [-4.533, 4.625, 12.3], [-7.489, 4.65, 12.334], [-10.691, 4.699, 12.324], [-10.544, 1.832, 12.342], [-7.454, 1.913, 12.373], [-1.623, 1.906, 12.355], [-4.627, 1.783, 12.41], [-1.611, 4.613, 12.398], [-8.972, 0.416, 13.654], [-9.072, 3.256, 13.659], [0.014, 3.224, 13.67], [-0.123, 0.448, 13.694], [-3.165, 3.203, 13.758], [-6.118, 0.402, 13.771], [-3.026, 0.443, 13.769], [-5.99, 3.258, 13.803], [-10.563, 1.826, 15.115], [-10.579, 4.682, 15.127], [-1.56, 4.649, 15.155], [-7.581, 1.848, 15.156], [-1.551, 1.846, 15.158], [-4.549, 4.686, 15.179], [-4.576, 1.809, 15.192], [-7.584, 4.658, 15.191], [-0.032, 0.41, 16.514], [-0.033, 3.257, 16.514], [-9.092, 0.417, 16.52], [-9.095, 3.256, 16.524], [-3.049, 3.249, 16.557], [-6.087, 0.413, 16.555], [-3.046, 0.412, 16.564], [-6.079, 3.256, 16.558], [-4.568, 4.667, 17.95], [-1.535, 4.665, 17.945], [-10.582, 4.668, 17.936], [-7.591, 4.667, 17.952], [-4.569, 1.832, 17.951], [-1.534, 1.834, 17.937], [-10.584, 1.834, 17.927], [-7.589, 1.836, 17.939], [-3.059, 3.248, 19.333], [-0.034, 3.248, 19.335], [-9.08, 3.247, 19.337], [-6.083, 3.248, 19.335], [-3.059, 0.416, 19.333], [-0.032, 0.418, 19.334], [-9.08, 0.422, 19.338], [-6.084, 0.418, 19.336], [-4.579, 4.664, 20.724], [-1.55, 4.666, 20.717], [-10.57, 4.666, 20.72], [-7.576, 4.667, 20.736], [-4.581, 1.833, 20.732], [-1.549, 1.831, 20.717], [-10.572, 1.835, 20.733], [-7.574, 1.833, 20.745]]}, "structure_relaxed_in_r2scan": {"lattice_angstrom": [[0.0, 5.667, 0.0], [-12.044, 0.0, 0.0], [6.046, -0.004, 38.688]], "species": ["Ni", "Ni", "Ni", "Ni", "Ni", "Ni", "Ni", "Ni", "Al", "Al", "Al", "Al", "Al", "Al", "Al", "Al", "Ni", "Ni", "Ni", "Ni", "Ni", "Ni", "Ni", "Ni", "Al", "As", "Al", "Al", "Al", "As", "As", "Ga", "As", "As", "As", "Ga", "Ga", "Ga", "Al", "Al", "Al", "As", "As", "As", "Ga", "As", "Ga", "As", "Ga", "As", "Al", "Al", "Al", "As", "As", "As", "Ga", "As", "Ga", "As", "Ga", "As", "Al", "Al", "Al", "As", "As", "As", "Ga", "As", "Ga", "As", "Ga", "As", "Al", "Al", "Al", "As", "As", "As", "Ga", "As", "Ga", "As", "Ga", "As", "As", "As", "As", "Al", "Al", "Al", "Ga", "Ga", "As", "Ga", "As", "As", "Ga", "As", "As", "Al", "Al", "Al", "Al", "As", "Ni", "Ni", "Ni", "Ni", "Ni", "Ni", "Ni", "Ni", "Al", "Al", "Al", "Al", "Al", "Al", "Al", "Al", "Ni", "Ni", "Ni", "Ni", "Ni", "Ni", "Ni", "Ni", "Al", "Al", "Al", "Al", "Al", "Al", "Al", "Al", "Ni", "Ni", "Ni", "Ni", "Ni", "Ni", "Ni", "Ni", "Al", "Al", "Al", "Al", "Al", "Al", "Al", "Al"], "cartesian_positions_angstrom": [[-6.069, 0.419, -16.546], [-6.094, 3.264, -16.546], [-9.123, 0.422, -16.568], [-9.097, 3.253, -16.559], [-3.056, 3.253, -16.51], [-3.068, 0.426, -16.516], [-0.078, 0.421, -16.516], [-0.092, 3.252, -16.504], [-4.562, 4.668, -15.191], [-7.593, 1.82, -15.195], [-7.62, 4.693, -15.183], [-4.576, 1.849, -15.156], [-10.609, 1.843, -15.155], [-10.609, 4.662, -15.17], [-1.587, 1.829, -15.108], [-1.576, 4.681, -15.129], [-6.148, 3.286, -13.817], [-6.057, 0.402, -13.8], [-9.126, 0.44, -13.774], [-9.045, 3.223, -13.772], [-12.063, 0.436, -13.696], [-0.065, 3.242, -13.694], [-3.143, 0.416, -13.67], [-3.108, 3.269, -13.671], [-7.528, 1.816, -12.469], [-10.582, 4.634, -12.379], [-4.706, 1.907, -12.408], [-1.606, 1.869, -12.356], [-10.532, 1.896, -12.36], [-1.495, 4.658, -12.364], [-4.653, 4.668, -12.362], [-7.628, 4.64, -12.34], [-6.016, 1.587, -10.138], [-1.983, 1.352, -9.98], [-10.027, 1.377, -9.992], [-7.985, 5.556, -10.094], [-4.086, 5.652, -10.014], [-12.011, 5.57, -9.963], [-2.008, 2.818, -8.036], [-10.012, 2.823, -8.035], [-6.019, 2.853, -8.029], [-4.013, 4.233, -8.023], [-8.016, 4.253, -8.011], [-12.034, 4.17, -7.985], [-8.029, 0.0, -6.022], [-10.037, 1.422, -6.022], [-4.015, 0.0, -6.022], [-6.022, 1.422, -6.022], [0.0, 0.0, -6.022], [-2.007, 1.422, -6.022], [-10.037, 2.833, -4.015], [-6.022, 2.833, -4.015], [-2.007, 2.833, -4.015], [-8.029, 4.245, -4.015], [-4.015, 4.245, -4.015], [0.0, 4.245, -4.015], [-8.029, 0.0, -2.007], [-10.037, 1.422, -2.007], [-4.015, 0.0, -2.007], [-6.022, 1.422, -2.007], [0.0, 0.0, -2.007], [-2.007, 1.422, -2.007], [-10.037, 2.833, 0.0], [-6.022, 2.833, 0.0], [-2.007, 2.833, 0.0], [-8.029, 4.245, 0.0], [-4.015, 4.245, 0.0], [0.0, 4.245, 0.0], [-8.029, 0.0, 2.007], [-10.037, 1.422, 2.007], [-4.015, 0.0, 2.007], [-6.022, 1.422, 2.007], [0.0, 0.0, 2.007], [-2.007, 1.422, 2.007], [-10.037, 2.833, 4.015], [-6.022, 2.833, 4.015], [-2.007, 2.833, 4.015], [-8.029, 4.245, 4.015], [-4.015, 4.245, 4.015], [0.0, 4.245, 4.015], [-8.029, 0.0, 6.022], [-10.037, 1.422, 6.022], [-4.015, 0.0, 6.022], [-6.022, 1.422, 6.022], [0.0, 0.0, 6.022], [-2.007, 1.422, 6.022], [-0.02, 4.168, 7.981], [-8.036, 4.239, 8.022], [-4.033, 4.244, 8.007], [-10.042, 2.829, 8.025], [-6.032, 2.853, 8.03], [-2.04, 2.811, 8.043], [-12.056, 5.569, 9.958], [-7.98, 5.658, 10.016], [-10.07, 1.375, 9.972], [-4.083, 5.538, 10.091], [-2.03, 1.345, 9.989], [-6.046, 1.592, 10.143], [-4.515, 4.643, 12.338], [-7.487, 4.649, 12.353], [-10.681, 4.684, 12.337], [-10.54, 1.851, 12.345], [-7.441, 1.921, 12.403], [-1.612, 1.902, 12.358], [-4.624, 1.808, 12.458], [-1.591, 4.614, 12.393], [-8.988, 0.411, 13.648], [-9.074, 3.273, 13.656], [-0.008, 3.241, 13.684], [-0.108, 0.435, 13.691], [-3.122, 3.214, 13.772], [-6.11, 0.399, 13.79], [-3.015, 0.445, 13.774], [-5.984, 3.286, 13.812], [-10.562, 1.822, 15.098], [-10.576, 4.686, 15.121], [-1.544, 4.655, 15.161], [-7.582, 1.852, 15.143], [-1.54, 1.848, 15.149], [-4.535, 4.696, 15.178], [-4.566, 1.812, 15.188], [-7.595, 4.66, 15.178], [-0.033, 0.419, 16.508], [-0.009, 3.25, 16.496], [-9.081, 0.424, 16.506], [-9.102, 3.251, 16.502], [-3.06, 3.25, 16.55], [-6.097, 0.416, 16.536], [-3.028, 0.419, 16.561], [-6.064, 3.261, 16.535], [-4.568, 4.672, 17.952], [-1.522, 4.663, 17.948], [-10.577, 4.669, 17.938], [-7.594, 4.666, 17.95], [-4.574, 1.832, 17.952], [-1.528, 1.84, 17.944], [-10.574, 1.836, 17.933], [-7.585, 1.84, 17.938], [-3.055, 3.258, 19.335], [-0.028, 3.255, 19.341], [-9.076, 3.251, 19.343], [-6.083, 3.254, 19.336], [-3.057, 0.412, 19.336], [-0.021, 0.415, 19.342], [-9.078, 0.42, 19.343], [-6.085, 0.415, 19.336], [-4.586, 4.663, 20.729], [-1.545, 4.671, 20.725], [-10.562, 4.665, 20.729], [-7.573, 4.667, 20.742], [-4.579, 1.839, 20.734], [-1.54, 1.832, 20.724], [-10.572, 1.839, 20.742], [-7.576, 1.836, 20.746]]}}], "notes_on_the_results": {"notes": ["the search could add or remove atoms at the chemical potentials given, as if from a reservoir, and the interface energy includes what that gained; had the two crystals been their only source, with pure elements left over or the alloy's proportions shifted, the same cells would give 1.54 J/m², or less if those elements reacted in turn"]}, "run_times": ["structure search with the learned potential PET-MAD, 4 runs (106 to 167 atoms): 610 to 953 s each on 16 vCPUs (AMD EPYC).", "r²SCAN relaxation in our DFT code, 3 runs (108 to 167 atoms): 86 to 181 s each on 16 vCPUs (AMD EPYC).", "r²SCAN single point in our DFT code (108 atoms): 838 s on 16 vCPUs (Intel Xeon).", "r²SCAN single point in our DFT code, 2 runs (154 to 167 atoms): 204 to 310 s each on 16 vCPUs (AMD EPYC)."]}